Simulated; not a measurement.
{"formula": "Ba2YVO6", "space_group": "Fm-3m", "property": "spin–orbit splittings at the band edges", "method": {"name": "r²SCAN with spin–orbit coupling", "program": "dft", "known_error": "In our tests on 11 semiconductors with no atom heavier than tellurium, r²SCAN's split-off energies were typically 5% under the measured ones (in Carrier and Wei, arXiv:cond-mat/0403409), while its gaps are usually too narrow, and its spin splittings have had only one test against measurement (Sakano et al., arXiv:1205.3005)."}, "notes": ["The bands, and so the gap, were made self-consistent with spin–orbit coupling, with no atom moved.", "The crystal has an inversion, which with time reversal keeps every level twofold, so no band's spins are split.", "The remaining notes are on the crystal's structure and ground state.", "The gap in r²SCAN is typically 20 to 30% too narrow, by our tests."], "structure": {"cell": {"a": 8.254}, "sites": [["Ba", "8c", 0.25, 0.25, 0.25], ["Y", "4a", 0, 0, 0], ["V", "4b", 0.5, 0.5, 0.5], ["O", "24e", 0.2708, 0, 0]], "relaxed_in": "r²SCAN", "starting_structure": "a calculated one from the Alexandria database"}, "values": {"r²SCAN_gap_without_the_coupling_eV": 1.8, "r²SCAN_gap_with_the_coupling_eV": 1.79, "valence_top_at": "Γ", "conduction_bottom_at": "X", "valence_spin_splitting_meV": 0, "valence_spin_splitting_coefficient_α_eV_Å": 0, "conduction_spin_splitting_meV": 0, "conduction_spin_splitting_coefficient_α_eV_Å": 0}, "ground_state": {"method": "r²SCAN", "program": "dft", "energy_above_hull_meV_per_atom": 99, "magnetic_order": "none"}, "notes_on_the_results": {"notes": ["Without the coupling, the valence edge at Γ is a threefold level. With it, the second pair of levels there lies under 1 meV lower than the first, and the third 18 meV lower. The closest fit to one threefold level has a split-off energy of 18 meV. That doesn't count as a value, since without the coupling another level lies only 249 meV beyond it, and may be among those pairs.", "Without the coupling, the conduction edge isn't a threefold level that lies clear of the other bands, so it gets no split-off energy."]}, "run_times": {"this_property": ["r²SCAN+SOC single point with band energies (10 atoms, 4×4×4 k-mesh, with a search for the band edges over many further k-points): 4 s on 16 vCPUs (AMD EPYC)."]}}